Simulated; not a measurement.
{"formula": "Sb2TeSe2", "space_group": "R3m", "property": "point defect", "of": {"defect": "Se on Sb's site", "site": ["Sb", "3a", 0, 0, 0]}, "method": {"name": "r²SCAN+rVV10 supercell at one k-point, searched from several starting structures in PBEsol, corrected for its size, and set against HSE06's band edges", "program": "VASP 6.6.1, with our DFT code for the band edges and the permittivity, and pydefect 0.10.1 for the correction", "known_error": "This sort of defect wasn't checked systematically, but donors' levels deeper than 0.1 eV were 0.4 eV from measured ones on average, and anion vacancies' 0.6 eV; formation energies were 0.5 eV off for Schottky and Frenkel pairs, nearly all in halides, and a like calculation of neutral oxygen vacancies was 0.8 eV off."}, "notes": ["The remaining notes are on the crystal's structure and ground state.", "The ground state's two gaps alone don't show whether spin–orbit coupling has inverted the bands.", "Without spin–orbit coupling, a narrow gap in r²SCAN+rVV10 of a compound of Sb, Te, Hg or Tl can be too wide as well as too narrow.", "With spin–orbit coupling a gap in r²SCAN+rVV10 is usually too narrow, unless the bands are inverted, so it needn't be nearer the real one than the gap without."], "caution": "Some of these results are doubtful; see the notes after them.", "structure": {"cell": {"a": 4.116, "c": 29.679}, "sites": [["Sb", "3a", 0, 0, 0], ["Sb", "3a", 0, 0, 0.2097], ["Te", "3a", 0, 0, 0.3928], ["Se", "3a", 0, 0, 0.6041], ["Se", "3a", 0, 0, 0.8258]], "relaxed_in": "r²SCAN+rVV10", "starting_structure": "a calculated one from the Materials Project"}, "values": {"host_band_gap_eV": 0.64, "stable_charges": [1, 0, -1], "transition_levels": [{"charges": "+1/0", "above_valence_band_eV": 0.1, "below_conduction_band_eV": 0.54}, {"charges": "0/-1", "above_valence_band_eV": 0.27, "below_conduction_band_eV": 0.38}], "formation_energy_with_fermi_level_at_valence_band_top_eV": {"+1": 1.04, "0": 1.15, "-1": 1.42}, "formation_energy_with_fermi_level_in_mid_gap_eV": 1.09, "growth_for_these_energies": {"favours_the_defect": "most", "chemical_potentials_from_elements_at_0_K_eV": {"Se": -0.24, "Sb": -0.36}, "in_equilibrium_with": ["the phases into which the crystal would decompose, in its place", "elemental Te", "solid Sb₂Se₃ from the Materials Project"]}, "opposite_growth": {"chemical_potentials_from_elements_at_0_K_eV": {"Se": -0.48, "Sb": 0.0}, "in_equilibrium_with": ["the phases into which the crystal would decompose, in its place", "elemental Sb", "solid Sb₂Te₂Se from the Materials Project"], "adds_to_formation_energy_eV": 0.61}, "unpaired_electrons": {"+1": 0, "0": 1, "-1": 0}, "capture_of_a_carrier": {"charge_before": 0, "captures": "electron", "zero_phonon_line_eV": 0.38, "relaxation_energy_eV": 0.21, "mean_phonon_energy_meV": 14, "huang_rhys_factor": 15.1, "classical_barrier_to_nonradiative_capture_eV": 0.03, "emission_peak_if_radiative_eV": null, "emission_width_at_300_K_eV": null}}, "ground_state": {"method": "r²SCAN+rVV10", "program": "our DFT code", "energy_above_hull_meV_per_atom": 9, "magnetic_order": "none"}, "notes_on_the_results": {"notes": ["Charges from +1 to −1 were calculated, in a supercell of 50 atoms whose images lie 10.9 Å apart. There, at one mean-value k-point, away from Γ, VASP relaxed ten defect structures with PBEsol, and then, with r²SCAN+rVV10, the best at each charge that the defect held. A relaxation stops, often at its first step in the second functional, once it is predicted to gain under 4 meV more in the first or 8 meV in the second, and that gain is counted. One that runs out of steps may have up to 50 meV left. The size correction (after Kumagai and Oba) uses a static permittivity of 21 to 189 by axis. Of two sites it is on the one that is lowest at a charge of +1, by 0.40 eV in PBEsol. Its other charges were started only there, and on another site its levels may differ.", "Aligned by the mean electrostatic potential, HSE06's valence-band top lies 0.07 eV below r²SCAN+rVV10's, and its conduction-band bottom 0.03 eV above r²SCAN+rVV10's, whose gap is 0.54 eV with the supercell's settings. These values leave out spin–orbit coupling, which narrows the ground state's gap by 0.33 eV. Unless it is said below, a deep level stays put while those edges move, so its depth changes by that edge's shift.", "At a charge of +1, it has 3 Te at 2.78 to 2.84 Å and 3 Se at 2.96 to 3.01 Å, where Sb had 3 Te at 2.96 Å and 3 Se at 3.02 Å. At a charge of 0, with one unpaired electron and 69% of the atoms' spin on one Te and one Se, it has 3 Te at 2.61 to 3.16 Å, where Sb had 3 Te at 2.96 Å and 3 Se at 3.02 Å, and lies 0.5 Å off the site. At a charge of −1, it has 2 Te at 2.59 Å and 1 Se at 3.21 Å, where Sb had 3 Te at 2.96 Å and 3 Se at 3.02 Å, and lies 0.6 Å off the site.", "These energies put the crystal 9 meV per atom above its competing phases of other formulas, which is within the functional's error, so it is taken as level with them, which narrows the chemical potentials' range or fixes them.", "At a charge of 0 the defect can capture an electron from the conduction-band bottom, which frees 0.38 eV. The atoms then move, by 3.2 amu^½ Å in mass-weighted distance, and give 0.21 eV to phonons, so the emission peaks at 0.16 eV. Of that relaxation, 0.05 eV is the correction for the cell's size, mostly for the ions' polarisation beyond it. The motion and its forces are only those within the cell. By the forces that set off that motion, the phonons' mean energy is 14 meV, and so the Huang–Rhys factor is 15. That makes the band 0.13 eV wide at half its height in the cold, and 0.25 eV at 300 K. The two states' parabolas cross 0.03 eV up, which is the classical barrier to capture without light. Any error in HSE06's gap passes into these energies. Stiff modes rule the phonons' mean energy, so the Huang–Rhys factor is a lower bound. By these energies so much of what the capture frees goes to phonons that it would hardly give light, so its peak and width are only for information. In our tests in GaN, this method's emission peaks were 0.15 to 0.9 eV too low.", "The level (+1/0) lies so near the valence-band top that the charge +1 may not be stable. The charge 0 is stable by only 0.08 eV, which is within this method's error, so it may not be stable at all. Only the nearest neighbours are listed, so longer bonds may be left out.", "The remaining notes are on the crystal's structure and ground state.", "Learned potentials relaxed some other structures of this formula and put them higher, and DFT didn't calculate them, so one may still be lower."]}, "run_times": {"this_property": ["Our DFT code, r²SCAN single point, 2 runs (5 atoms): 7 s (100 k-points) and 10 s (338 k-points) on 4 vCPUs (AMD EPYC).", "Our DFT code, r²SCAN single point with band energies, 4 runs (5 atoms): from 7 s (144 k-points, bands at 4 k-points) to 17 s (200 k-points, bands at 104 k-points) on 4 vCPUs (AMD EPYC), summing to 45 s.", "Our DFT code, HSE06 single point with band energies (5 atoms, 121 k-points, bands at 8 k-points): 1.9 min on 16 vCPUs (AMD EPYC).", "Our DFT code, r²SCAN DFPT Γ-point phonons, permittivity and Born charges with their ground state (5 atoms, 338 k-points, 3,267-point k-mesh for the density and further k-points of its own for the field's response): 74 s on 16 vCPUs (AMD EPYC).", "pydefect, finite-size charge corrections, 11 runs: 2 to 5 s each on 4 vCPUs, summing to 35 s.", "Its runs, timed or not, include those on the perfect crystal, and any on an element, but not those behind its hull of competing phases."]}}